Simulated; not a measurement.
{"formula": "Y(SeO3)F", "space_group": "P2_1/m", "property": "point defect", "of": {"defect": "Y vacancy"}, "method": {"name": "r²SCAN supercell at one k-point, searched from several starting structures in PBEsol, corrected for its size, and set against HSE06's band edges", "program": "VASP 6.6.1, with our DFT code for the band edges and the permittivity, and pydefect 0.10.1 for the correction", "known_error": "This sort of defect wasn't checked systematically, but donors' levels deeper than 0.1 eV were 0.4 eV from measured ones on average, and anion vacancies' 0.6 eV; formation energies were 0.5 eV off for Schottky and Frenkel pairs, nearly all in halides, and a like calculation of neutral oxygen vacancies was 0.8 eV off."}, "notes": ["Charges from +3 to −3 were calculated, in a supercell of 48 atoms whose images lie 9.6 Å apart. There, at one mean-value k-point, away from Γ, VASP relaxed 53 defect structures with PBEsol, and then, with r²SCAN, the best at each charge that the defect held. A relaxation stops, often at its first step in the second functional, once it is predicted to gain under 4 meV more in the first or 8 meV in the second, and that gain is counted. One that runs out of steps may have up to 50 meV left. The size correction (after Kumagai and Oba) uses a static permittivity of 4.9 to 10.1 by axis.", "Only the nearest neighbours are listed, so longer bonds may be left out.", "The remaining notes are on the crystal's structure and ground state.", "A real form can lie above another if it is made at high pressure or temperature. DFT can also misrank two forms, as r²SCAN puts rutile above anatase, and hcp Co above bcc.", "The gap in r²SCAN is typically 20 to 30% too narrow, by our tests."], "caution": "Some of these results are doubtful; see the notes after them.", "structure": {"cell": {"a": 4.387, "b": 7.013, "c": 6.562, "beta": 95.62}, "sites": [["Y", "2e", 0.0397, 0.25, 0.1326], ["Se", "2e", 0.8175, 0.25, 0.6486], ["O", "2e", 0.0777, 0.25, 0.4796], ["O", "4f", 0.0564, 0.574, 0.1806], ["F", "2e", 0.5392, 0.25, 0.1412]], "relaxed_in": "r²SCAN", "starting_structure": "a calculated one from the Materials Project"}, "values": {"stable_charges": null, "transition_levels": null, "formation_energy_with_fermi_level_at_valence_band_top_eV": null, "formation_energy_with_fermi_level_in_mid_gap_eV": null}, "ground_state": {"method": "r²SCAN", "program": "our DFT code", "energy_above_hull_meV_per_atom": 11, "magnetic_order": "none"}, "notes_on_the_results": {"notes": ["The band edges are HSE06's, by our DFT code, 5.5 eV apart. Aligned by the mean electrostatic potential, HSE06's valence-band top lies 0.60 eV below r²SCAN's, and its conduction-band bottom 0.46 eV above r²SCAN's, whose gap is 4.44 eV with the supercell's settings. Unless it is said below, a deep level stays put while those edges move, so its depth changes by that edge's shift.", "The defect's levels aren't settled, since at a charge of +3, +1, 0 and −1 the whole cell rearranged. Started from the same rearrangement, the perfect supercell gains nothing that matters in PBEsol, so the rearrangement is the defect's own, and reaches too far for this cell.", "The study goes on without counting those runs of the defect, so none of the numbers below is settled. That leaves no calculated state at a charge of +3, though one there may be stable. It may lie far lower, so any formation energy below may be far too high, and any charge beyond those that were calculated is a guess. As the Fermi level rises through the gap, the defect's charge goes from +1 to 0, then −1, then −2, then −3. (+1/0) lies 0.26 eV above the valence-band top and 5.24 eV below the conduction-band bottom. (0/−1) lies 0.74 eV above the valence-band top and 4.76 eV below the conduction-band bottom. (−1/−2) isn't settled: it comes out 1.19 eV above the valence-band top and 4.31 eV below the conduction-band bottom, but would move towards the trapped hole's level by as much as that one is too deep. The crossing (−1/−3) doesn't depend on that, and lies 2.19 eV above the valence-band top. (−2/−3) lies 3.20 eV above the valence-band top and 2.30 eV below the conduction-band bottom: its hole traps itself on a single O (one with 1 Se and 1 Y neighbours). That comes from the closed shell's own orbital, counted from the band edge, which avoids the self-interaction that spreads such a carrier. This level moves with that edge, so HSE06's shift is no part of its depth.", "At a charge of −3, its 2 nearest F (at first 2.19 Å away) move about 0.25 Å outwards, and its 5 nearest O (at first 2.27 to 2.40 Å away) move by up to 0.6 Å outwards. At a charge of −1, one O atom nearby moves 1.5 Å, and then has 1 O at 1.44 Å, while 2 other O atoms move 1.1 Å. At a charge of 0, with one unpaired electron and 86% of the atoms' spin on two O, one O atom nearby moves 1.9 Å, and then has 1 O at 1.29 Å, while one other O atom moves 1.3 Å towards the site. At a charge of +1, one O atom nearby moves 2.4 Å, and then has 1 O at 1.23 Å. At a charge of −2 the defect has the trapped hole. 65% of its orbital is on one O, with 20% on another O nearby. The first O's bond to Se, of 1.69 Å, lengthens by 0.08 Å, and its bond to Y, of 2.20 Å, lengthens by 0.22 Å. The angle between those two bonds closes from 147° to 132°. Farther out, one F at 3.56 Å moves most, by 0.70 Å.", "Formation energy, not settled: 3.15 eV with the Fermi level in mid-gap (6.46 eV at the valence-band top and −4.64 eV at the conduction-band bottom), under the conditions of growth that favour the defect most, with a chemical potential, counted from the element at 0 K, of −9.36 eV for Y, in equilibrium with O₂ gas at 1000 K and 1 bar, elemental Se, solid YF₃ from the Materials Project and solid Y₃(SeO₃)₄F (structure by analogy). Under the conditions that favour it least, it costs 1.42 eV more. Where the energy is below zero, the defect would form until it had moved the Fermi level. These energies put the crystal 11 meV per atom above its competing phases of other formulas, which is within the functional's error, so it is taken as level with them, which narrows the chemical potentials' range or fixes them.", "At a charge of −2 the defect can capture an electron from the conduction-band bottom, which frees 2.30 eV. Its luminescence isn't settled, since its levels aren't, so these numbers are only for information. The atoms then move, by 8.4 amu^½ Å in mass-weighted distance, and give 1.27 eV to phonons, so the emission peaks at 1.03 eV. Of that relaxation, 0.43 eV is the correction for the cell's size, mostly for the ions' polarisation beyond it. The motion and its forces are only those within the cell. By the forces that set off that motion, the phonons' mean energy is 60 meV, and so the Huang–Rhys factor is 21. That makes the band 0.65 eV wide at half its height in the cold, and 0.72 eV at 300 K. The two states' parabolas cross 0.21 eV up, which is the classical barrier to capture without light. Any error in HSE06's gap passes into these energies.", "At a charge of +3, +2, +1, 0, −1 and −3 at least one starting structure didn't settle, or rearranged the whole cell, and is left out. At a charge of −1 or above, the vacancy's holes can bond the anions around it in many ways. So further starting structures brought those anions together, or moved one towards the empty site. The most promising new structures, if any, were also relaxed in r²SCAN, and count where it finds them clearly lower. A still lower one isn't ruled out. (+1/0) lies inside r²SCAN's own valence band, and is in the gap only if it really stays put while that edge moves to HSE06's.", "These further numbers aren't settled. States at a charge of +3, +1, 0 and −1 aren't counted, since the whole cell rearranged. If they are counted, then by r²SCAN's own states, at +3, +1, 0, −1, −2 and −3, without the trapped one, (+1/−1) lies 1.36 eV above the valence-band top, (−1/−3) lies 2.69 eV below the conduction-band bottom, the uncounted state at a charge of +3 misses being stable by 0.67 eV and the uncounted state at a charge of 0 misses being stable by 0.94 eV.", "The remaining notes are on the crystal's structure and ground state.", "Another structure of this formula, one from the Materials Project in space group P2_1/c, lies 7 meV per atom below the crystal."]}, "run_times": {"this_property": ["Our DFT code, r²SCAN single point (12 atoms, 48 k-points): 6 s on 4 vCPUs (Intel Xeon 6975P-C).", "Our DFT code, HSE06 single point with band energies (12 atoms, 24 k-points, bands at 3 k-points): 42 s on 16 vCPUs (Intel Xeon).", "Our DFT code, r²SCAN single point with band energies (12 atoms, 84 k-points, bands at 4 k-points): 10 s on 4 vCPUs (Intel Xeon 6975P-C).", "Our DFT code, r²SCAN DFPT Γ-point phonons, permittivity and Born charges with their ground state (12 atoms, 48 k-points, further k-points of its own for the field's response): 40 s on 4 vCPUs (AMD EPYC 9R45).", "pydefect, finite-size charge corrections, 67 runs: 1 to 4 s each on 4 vCPUs, summing to 2.6 min.", "Its runs, timed or not, include those on the perfect crystal, and any on an element, but not those behind its hull of competing phases."]}}